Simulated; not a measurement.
{"formula": "La2RuPt3As4", "space_group": "P-4m2", "property": "relaxed structure and formation energy", "method": {"name": "r²SCAN", "program": "our DFT code", "known_error": "On compounds other than oxides and halides in our tests, it missed measured formation enthalpies by 0.06 eV per atom and volumes by 1.6% on average. Its competing phases and elements may have used any of our builds. Put on one zero, their energies agreed within 0.13 meV per atom in nine of ten, but about one magnetic run in fifty ended in another state."}, "notes": ["A learned potential took the relaxation's first steps, and DFT finished it. No distortion of lower symmetry was looked for, except any that an order of spins or orbitals brings, so the crystal may be unstable against one.", "The values with spin–orbit coupling rest on a further run, with no atom moved and the spins started along c. All the others leave it out. In our tests on six compounds, our DFT code and VASP differed by 0.01 eV per atom on average in the coupling's effect on the formation energy.", "The hull is built from a list of measured and predicted phases of these elements, in the same method. Most of those were relaxed by a learned potential and then loosely by DFT, which in a few left the potential's cell as it was.", "In our tests the cohesive energies of 22 transition metals missed by 0.4 eV per atom on average, and a compound carries its elements' errors in proportion.", "The states at the Fermi level are averaged over about 0.1 eV.", "A label such as Pt1 counts that element's sites, in the structure's order.", "Our list of phases has no other structure of this formula, so none was compared.", "The magnetic orders were compared without spin–orbit coupling, which is strong on Ru, and can change which is lowest.", "r²SCAN can give a metal moments that are too large, or that the real one lacks, and can choose the wrong order."], "values": {"formation_energy_eV_per_atom": -0.961, "energy_above_hull_meV_per_atom": 101, "cohesive_energy_eV_per_atom": 5.23, "band_gap_eV": 0.0, "states_at_fermi_level_per_eV_per_atom": 0.27, "unenhanced_sommerfeld_coefficient_mJ_per_K2_per_mol_of_atoms": 0.63, "density_g_per_cm3": 10.8, "volume_Å3_per_atom": 19.43, "magnetic_order": "antiferromagnetic", "kind_of_order_is_decided_in_this_method": true, "net_moment_μB_per_formula_unit": 0.0, "formation_energy_with_spin_orbit_eV_per_atom": -0.946, "band_gap_with_spin_orbit_eV": 0.0, "states_at_fermi_level_with_spin_orbit_per_eV_per_atom": 0.29, "dimensions_of_bonding": 3, "is_polar": false, "nearest_neighbours_Å": {"Pt–As": 2.5, "Ru–As": 2.56, "La–As": 3.32}, "neighbours": {"La": "8 As (4 at 3.32 and 4 at 3.35 Å), 2 Ru at 3.34 Å and 6 Pt (2 at 3.34 and 4 at 3.37 Å) [1 more As at 3.84 Å]", "Ru": "4 As at 2.56 Å, 4 Pt at 3.10 Å and 4 La at 3.34 Å [RuAs₄ tetrahedron, angles 105 to 118°]", "Pt1": "4 As at 2.56 Å, 4 Ru at 3.10 Å and 4 La at 3.34 Å [PtAs₄ tetrahedron, angles 105 to 118°]", "Pt2": "5 As (1 at 2.50 and 4 at 2.51 Å) and 4 La at 3.37 Å [distorted PtAs₅ square pyramid]", "As1 and As2": "4 Pt at 2.51 Å and 4 La at 3.35 Å", "As3": "3 Pt (1 at 2.50 and 2 at 2.56 Å), 2 Ru at 2.56 Å and 4 La at 3.32 Å"}, "shortest_distances_of_other_pairs_Å": {"Pt–Pt": 3.95}, "lowest_mixture_of_other_formulas": [{"formula": "LaPtAs", "space_group": "P6_3/mmc", "share_of_atoms": 0.6, "formation_energy_eV_per_atom": -1.473, "structure_is_by_analogy": true}, {"formula": "PtAs2", "space_group": "Pa-3", "share_of_atoms": 0.3, "formation_energy_eV_per_atom": -0.592, "structure_is_from": "the Materials Project"}, {"formula": "Ru", "share_of_atoms": 0.1}], "energy_above_that_mixture_meV_per_atom": 101}, "structure": {"cell": {"a": 4.389, "c": 10.086}, "sites": [["La", "2g", 0, 0.5, 0.2494], ["Ru", "1a", 0, 0, 0], ["Pt", "1b", 0.5, 0.5, 0], ["Pt", "2g", 0, 0.5, 0.6213], ["As", "1c", 0.5, 0.5, 0.5], ["As", "1d", 0, 0, 0.5], ["As", "2g", 0, 0.5, 0.8689]], "relaxed_in": "r²SCAN", "before_relaxation": {"source": "a calculated one from the Alexandria database", "space_group": "P-4m2", "cell": {"a": 4.375, "c": 10.286}, "sites": [["La", "2g", 0, 0.5, 0.2488], ["Ru", "1a", 0, 0, 0], ["Pt", "1b", 0.5, 0.5, 0], ["Pt", "2g", 0, 0.5, 0.6245], ["As", "1c", 0.5, 0.5, 0.5], ["As", "1d", 0, 0, 0.5], ["As", "2g", 0, 0.5, 0.8676]]}}, "notes_on_the_results": {"notes": ["Through its 8 As, La shares faces with 4 La and 5 Pt, edges with 4 La, 2 Ru and 2 Pt, and corners with 4 La, 4 Ru and 8 Pt. Through its 4 As, Ru shares edges with 4 La and 4 Pt, and corners with 8 La, 4 Ru (Ru–As–Ru 118°) and 4 Pt. Through its 4 As, Pt1 shares edges with 4 La and 4 Ru, and corners with 8 La and 8 Pt (Pt–As–Pt 118 to 121°). Through its 5 As, Pt2 shares faces with 5 La, edges with 4 Pt, and corners with 4 La, 2 Ru and 6 Pt (Pt–As–Pt 121 to 122°).", "The formation energy is relative to double hcp La, hcp Ru, fcc Pt and black As (not its usual form).", "It has no gap, as the valence and conduction bands overlap, by at least 0.61 eV.", "With spin–orbit coupling it has no gap, as the valence and conduction bands overlap by at least 0.53 eV. Without it there is none, as they overlap by at least 0.61 eV. The two overlaps come from different k-points, so a change in them needn't all be the coupling's."]}, "run_times": {"relaxation_and_ground_state": ["The learned potential PET-MAD, first guess at the structure, which DFT may not use (10 atoms): 13 s on 4 vCPUs (AMD EPYC).", "Our DFT code, r²SCAN single point, 4 runs (10 atoms): from 20 s (256 k-points, light settings) to 46 s (324 k-points, spin-polarised, light settings) on 4 vCPUs (Intel Xeon), summing to 2.2 min.", "Our DFT code, r²SCAN single point, 11 runs (spin-polarised): from 13 s (20 atoms, 128 k-points, light settings) to 91 s (40 atoms, 64 k-points, light settings) on 16 vCPUs, summing to 6.1 min.", "Our DFT code, r²SCAN relaxation, 3 runs (spin-polarised): from 31 s (20 atoms, 100 k-points, 4 steps) to 77 s (10 atoms, 196 k-points, 6 steps) on 16 vCPUs, summing to 2.8 min.", "Our DFT code, r²SCAN single point with band energies, 3 runs (20 atoms, 256 k-points, spin-polarised): from 40 s to 99 s (both of those: bands at 13 k-points) on 16 vCPUs, summing to 3.5 min.", "Our DFT code, r²SCAN single point with density of states (20 atoms, 75 k-points, 600-point k-mesh for the density of states, spin-polarised): 39 s on 16 vCPUs (AMD EPYC).", "Our DFT code, r²SCAN+SOC single point with density of states (20 atoms, 75 k-points, 600-point k-mesh for the density of states): 78 s on 16 vCPUs (AMD EPYC).", "Our DFT code, r²SCAN+SOC single point with band energies (20 atoms, 75 k-points, bands at 11 k-points): 1.8 min on 16 vCPUs (Intel Xeon).", "Together these used 4.4 vCPU-hours."]}}